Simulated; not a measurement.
{"title": "On Ni(111) with an adatom, one Ni atom takes 2 Cl and then 2 N₂H₄", "sort": "ligands on a metal's adatom", "process": "A model of a step in thermal atomic layer etching. Materials and reagents are varied systematically, so this pair needn't be a known or workable etch.", "surface": "Ni(111) with an adatom. The reacting atom is the added Ni. It starts with 3 Ni as neighbours.", "notation": "Each energy is that of its equation's right side less the left, so it's negative where energy is released. What isn't in square brackets is a gas.", "series": [{"series": "On metals with an adatom, a metal atom takes 2 Cl and then 2 N₂H₄", "what_changes": "the surface", "here": "Ni(111) with an adatom"}, {"series": "On a face-centred cubic metal's (111) face with an adatom, a metal atom takes 2 Cl and then 2 N₂H₄", "what_changes": "the metal", "here": "Ni"}, {"series": "On Ni(111) with an adatom, one Ni atom takes 2 Cl and then 2 of a neutral base", "what_changes": "the ligand", "here": "N₂H₄"}, {"series": "On Ni(111) with an adatom, one Ni atom takes 2 Cl and then one N₂H₄ after another", "what_changes": "their number", "here": 2}], "method": {"slab": "The slab was cut from the crystal at r²SCAN+rVV10's lattice, with 3 atomic layers, of which the lowest is held at the bulk's places. One further atom sits where the crystal would go on. For this record DFT relaxed all but the 25 held atoms of the slab's 76 (Ni₇₆), in a periodic cell of 12.25 by 12.25 Å at 60° (1.30 nm²) that is 25 Å high.", "dft": "Plane-wave PAW DFT in our DFT code, with a cutoff of 570 eV (around which the plane waves fade out), a 3×3 mesh of k-points centred on Γ, Gaussian smearing of 0.1 eV and a dipole correction. Each gas is one molecule in a box, at the same cutoff. Structures were converged on r²SCAN+rVV10's own forces, to 0.03 eV/Å unless a doubt says otherwise, by our optimiser, in which a learned potential only chooses the next point. Each energy is then a single point with a search for lower electronic states, magnetic ones included. That search keeps the metal's magnetic order.", "search": "Each changed surface was searched with the potential PET-MAD-S 1.6, learned from r²SCAN without spin, with D3(BJ) added, in 144 to 192 relaxations from random starts, short hot dynamics and ligands placed anew. The lowest forms were then annealed and ranked again by a second learned potential, for further starts. Only forms in which every ligand is whole and bonded to the reacting atom, and no other metal atom has moved by over 1.6 Å, were counted. Each ligand also had to be no more than 0.3 Å further from the adatom than from the terrace. More starts were then made from these states' forms and their relatives' (with other ligands, or more or fewer, on this slab or a like one), and most were first relaxed and ranked with a second learned potential. Such a start led DFT to the given form of [the surface with 2 Cl and 1 N₂H₄ on its Ni atom] and [the surface with 2 Cl and 2 N₂H₄ on its Ni atom]. This record's counts and times leave out that ranking, and the starts that weren't kept. Molecules' shapes and spins were searched with the learned potential OrbMol-v2. DFT relaxed the lowest one or few of each, and its own lowest is given. A lower form may exist.", "crystal": "The bulk crystal is Ni in the space group Fm-3m, relaxed in r²SCAN+rVV10, with a 23×23×23 mesh of k-points."}, "known_errors": ["This sort of step hasn't been checked against measurements on surfaces.", "A search with twice the effort and another seed led DFT to a form of one of the changed surfaces over 0.1 eV lower in 11 of 46 repeated cases (by up to 1.33 eV). Those repeats were made without any deeper search. On halides, slabs with 1.5 to 2.1 times the atoms changed 12 cases' energies by 0.076 eV on average (2.1% of their mean size), and by at most 0.22. VASP, on the same structures and where it found the same total moments, changed 26 cases' energies by 0.035 eV on average (1.3% of their mean size), and by at most 0.18. A finer k-mesh changed 24 cases' energies by 0.007 eV on average (0.2% of their mean size), and by at most 0.08.", "Molecules and crystals passed our check of the changes between like cases, against measured or tabulated enthalpies, which include the vibrations that these energies lack. r²SCAN+rVV10's mean errors, with their shares of the enthalpies' mean size, were 0.17 eV (5%) for 19 sublimations of halides, 0.10 eV (9%) for 13 gaseous dimers and adducts, 0.31 eV (33%) for 9 gas reactions that each exchange two to four F for Cl (half of it from InF₃ alone) and 0.33 eV (35%) for 4 reactions that form gaseous acetylacetonates. In the first two groups its values mostly lie above the enthalpies. On r²SCAN+rVV10's structures the four shares were 4, 8, 50 and 52% in HSE06-D3(BJ); 11, 10, 39 and 46% in rev-vdW-DF2; 43, 42, 41 and 53% in RPBE; 4, 5, 35 and 24% in ωB97M-V.", "Energies are electronic ones, extrapolated to no smearing, with no zero-point, thermal or entropy terms and no spin–orbit coupling. They hold for this slab and coverage, and the slab's size wasn't varied for this case.", "These are differences between minima. No barrier was calculated, nor any decomposition of the ligands, and each gas is the one written molecule, though some would condense or form larger ones."], "values": [{"quantity": "energy to take up the last ligand", "definition": "[the surface with 2 Cl and 1 N₂H₄ on its Ni atom] + N₂H₄ → [the surface with 2 Cl and 2 N₂H₄ on its Ni atom]", "eV": {"r²SCAN+rVV10": -1.55, "rev-vdW-DF2": -1.17, "RPBE": -0.25}}, {"quantity": "energy for the atom to leave with its ligands", "definition": "[the surface with 2 Cl and 2 N₂H₄ on its Ni atom] → [the surface without its Ni atom] + NiCl₂(N₂H₄)₂", "eV": {"r²SCAN+rVV10": 3.72, "rev-vdW-DF2": 2.83, "RPBE": 0.64}}, {"quantity": "energy of the whole removal from this site", "definition": "[the starting surface] + 2 HCl + 2 N₂H₄ → [the surface without its Ni atom] + NiCl₂(N₂H₄)₂ + H₂", "eV": {"r²SCAN+rVV10": -3.12, "rev-vdW-DF2": -2.71, "RPBE": -2.14}}, {"quantity": "energy of the whole removal from the bulk crystal", "definition": "[one Ni atom's share of the bulk crystal] + 2 HCl + 2 N₂H₄ → NiCl₂(N₂H₄)₂ + H₂", "eV": {"r²SCAN+rVV10": -1.81, "rev-vdW-DF2": -1.57, "RPBE": -1.14}}], "notes": ["In the search for the surface with 2 Cl and 2 N₂H₄ on its Ni atom, the learned potential met a form 0.43 eV below the given one, in which a ligand was no longer bonded to the reacting atom, and which DFT didn't calculate. That form was passed over, so the state may be metastable.", "For NiCl₂(N₂H₄)₂, a form whose total moment is 2 μB larger lies only 0.16 eV higher in r²SCAN+rVV10. The other methods didn't calculate it."], "states": {"about": "All of these are r²SCAN+rVV10's, unless a key names another method. An atom's number is its place in the cell, and a bonded neighbour is any atom within about 1.3 times the sum of the covalent radii. Atoms' moments are Hirshfeld's. Where a molecule has no bound empty level, its LUMO is a state of its box. A d band's centre is taken from 10 eV below the Fermi level to 5 eV above. The dipole is the whole cell's, and is positive where its positive end is on top. Numbers differ from state to state. Positions are those of the reacting atom, its ligands and their bonded neighbours, or of the atoms around a vacancy, with the vacuum along +z.", "each": [{"state": "the starting surface", "formula": "Ni₇₆", "bonded_neighbours_Å": {"Ni76": "Ni68 2.29, Ni63 2.29, Ni64 2.29"}, "bonds_that_tie_it_to_the_surface_Å": {"Ni76": [2.29, 2.29, 2.29]}, "bader_charges_e": {"Ni76": 0.11}, "moments_muB": {"cell": 57.76, "Ni76": 0.97}, "work_function_eV": 4.6, "d_band_centres_from_the_fermi_level_eV": {"Ni76": -1.44}, "cell's_moment_by_method_muB": {"r²SCAN+rVV10": 57.8, "rev-vdW-DF2": 52.6, "RPBE": 52.8}, "dipole_e_Å": 0.22, "positions_Å": "Ni63 7.34 4.24 9.96; Ni64 9.81 4.24 9.96; Ni68 8.58 6.38 9.96; Ni76 8.57 4.95 11.76"}, {"state": "the surface with 2 Cl and 1 N₂H₄ on its Ni atom", "formula": "Ni₇₆N₂H₄Cl₂", "other_starts_relaxed_by_dft_lie_higher_by_eV": [0.45, 0.45], "bonded_neighbours_Å": {"Ni76": "N79 2.08, Cl78 2.23, Cl77 2.31, Ni59 2.34, Ni54 2.39, Ni55 2.63"}, "bonds_that_tie_it_to_the_surface_Å": {"Ni76": [2.34, 2.39, 2.63]}, "ligands'_bonds_to_metal_atoms_Å": ["Cl: Cl77–Ni55 2.37, Cl77–Ni75 2.49, Cl77–Ni76 2.31", "Cl: Cl78–Ni58 2.29, Cl78–Ni76 2.23", "N₂H₄: N79–Ni76 2.08, N80–Ni60 2.06"], "rise_from_its_starting_place_Å": 0.12, "bader_charges_e": {"Ni76": 0.59, "Cl77": -0.59, "Cl78": -0.58, "N79": -0.72, "sum over the ligands": -1.02}, "moments_muB": {"cell": 57.48, "Ni76": 0.93, "Cl77": 0.06, "Cl78": 0.06, "N79": 0.02}, "work_function_eV": 4.02, "d_band_centres_from_the_fermi_level_eV": {"Ni76": -1.81}, "dipole_e_Å": 0.64}, {"state": "the surface with 2 Cl and 2 N₂H₄ on its Ni atom", "formula": "Ni₇₆N₄H₈Cl₂", "other_starts_relaxed_by_dft_lie_higher_by_eV": [0.45, 0.53], "bonded_neighbours_Å": {"Ni76": "N85 2.07, N79 2.08, Cl78 2.37, Cl77 2.37, Ni54 2.54, Ni59 2.56"}, "bonds_that_tie_it_to_the_surface_Å": {"Ni76": [2.54, 2.56]}, "ligands'_bonds_to_metal_atoms_Å": ["Cl: Cl77–Ni55 2.39, Cl77–Ni76 2.37", "Cl: Cl78–Ni58 2.39, Cl78–Ni76 2.37", "N₂H₄: N79–Ni76 2.08, N80–Ni60 2.04", "N₂H₄: N85–Ni76 2.07, N86–Ni53 2.04"], "rise_from_its_starting_place_Å": 0.38, "bader_charges_e": {"Ni76": 0.71, "Cl77": -0.64, "Cl78": -0.64, "N79": -0.74, "N85": -0.74, "sum over the ligands": -1.03}, "moments_muB": {"cell": 58.3, "Ni76": 1.1, "Cl77": 0.09, "Cl78": 0.09, "N79": 0.04, "N85": 0.04}, "work_function_eV": 3.34, "d_band_centres_from_the_fermi_level_eV": {"Ni76": -2.03}, "cell's_moment_by_method_muB": {"r²SCAN+rVV10": 58.3, "rev-vdW-DF2": 52.4, "RPBE": 52.6}, "dipole_e_Å": 1.14, "positions_Å": "Ni53 4.91 -0.02 10.11; Ni54 7.36 0.01 9.90; Ni55 9.80 -0.04 10.04; Ni58 6.14 2.16 10.04; Ni59 8.57 2.12 9.90; Ni60 11.02 2.13 10.10; Ni76 7.96 1.04 12.14; Cl77 9.52 -0.75 12.30; Cl78 6.42 2.82 12.32; N79 9.46 2.40 12.58; N80 10.81 2.10 12.13; H81 9.20 3.28 12.12; H82 9.46 2.57 13.59; H83 11.48 2.74 12.56; H84 11.00 1.14 12.44; N85 6.46 -0.32 12.59; N86 5.12 -0.01 12.14; H87 6.72 -1.20 12.12; H88 6.46 -0.49 13.60; H89 4.44 -0.64 12.56; H90 4.93 0.95 12.45"}, {"state": "N₂H₄", "formula": "N₂H₄", "other_starts_relaxed_by_dft_lie_higher_by_eV": [0.12], "bader_charges_e": {"N1": -0.69}}, {"state": "the surface without its Ni atom", "formula": "Ni₇₅", "moments_muB": {"cell": 57.36}, "work_function_eV": 4.89, "dipole_e_Å": 0.0}, {"state": "NiCl₂(N₂H₄)₂", "formula": "NiN₄H₈Cl₂", "other_starts_relaxed_by_dft_lie_higher_by_eV": [0.16, 0.16], "bonded_neighbours_Å": {"Ni1": "N10 1.89, N4 1.89, Cl3 2.16, Cl2 2.16"}, "bader_charges_e": {"Ni1": 0.83, "Cl2": -0.64, "Cl3": -0.64, "N4": -0.7, "N10": -0.7}, "homo_lumo_gap_eV": {"r²SCAN+rVV10": 2.13}, "positions_Å": "Ni1 8.93 8.17 8.95; Cl2 8.33 6.46 10.12; Cl3 9.58 9.77 7.66; N4 7.19 8.30 8.24; N5 6.95 7.46 7.08; H6 6.99 9.25 7.95; H7 6.50 8.03 8.93; H8 7.68 7.73 6.41; H9 7.20 6.52 7.39; N10 10.69 8.00 9.62; N11 11.54 7.10 8.85; H12 11.16 8.90 9.62; H13 10.68 7.64 10.57; H14 11.02 6.22 8.83; H15 11.50 7.46 7.90"}, {"state": "HCl", "formula": "HCl", "bonded_neighbours_Å": {"H1": "Cl2 1.28"}, "bader_charges_e": {"H1": 0.29, "Cl2": -0.29}}, {"state": "H₂", "formula": "H₂", "bonded_neighbours_Å": {"H1": "H2 0.74"}, "bader_charges_e": {"H1": 0.0, "H2": 0.0}}]}, "run_times": ["r²SCAN+rVV10 relaxation in our DFT code, with the learned potential PET-MAD choosing the steps, 10 runs (75 to 90 atoms): 393 to 2,331 s each on 32 vCPUs (AMD EPYC, AMD EPYC 9755, Intel Xeon).", "r²SCAN+rVV10 single point in our DFT code, with a search for lower electronic states, 10 runs (75 to 90 atoms): 410 to 1,962 s each on 32 vCPUs (AMD EPYC, AMD EPYC 9755, Intel Xeon).", "rev-vdW-DF2 single point in our DFT code, with a search for lower electronic states, 4 runs (75 to 90 atoms): 137 to 422 s each on 32 vCPUs (AMD EPYC, AMD EPYC 9755).", "RPBE single point in our DFT code, with a search for lower electronic states, 4 runs (75 to 90 atoms): 139 to 463 s each on 32 vCPUs (AMD EPYC, AMD EPYC 9755).", "search for low forms with the learned potential PET-MAD and D3(BJ), 5 runs (75 to 90 atoms): 993 to 1,899 s each on 16 vCPUs (AMD EPYC).", "anneals by molecular dynamics, and relaxations with a learned potential, and not DFT, 3 runs (75 to 90 atoms): 102 to 129 s each on one shared H100.", "search for a molecule's low forms with the learned potential OrbMol-v2, 4 runs (2 to 15 atoms): 9 to 94 s each on 8 vCPUs (AMD EPYC).", "r²SCAN+rVV10 relaxation of a molecule in our DFT code, with the learned potential OrbMol-v2 choosing the steps, 7 runs (2 to 15 atoms): 10 to 170 s each on 16 vCPUs (AMD EPYC, Intel Xeon).", "r²SCAN+rVV10 single point of a molecule in our DFT code, with a search for lower electronic states, 5 runs (2 to 15 atoms): 27 to 275 s each on 8 vCPUs (AMD EPYC, Intel Xeon).", "rev-vdW-DF2 single point of a molecule in our DFT code, with a search for lower electronic states, 4 runs (2 to 15 atoms): 16 to 109 s each on 8 vCPUs (AMD EPYC, Intel Xeon).", "RPBE single point of a molecule in our DFT code, with a search for lower electronic states, 4 runs (2 to 15 atoms): 8 to 77 s each on 8 vCPUs (AMD EPYC, Intel Xeon).", "r²SCAN+rVV10 single point of a molecule in our DFT code, with a search for lower electronic states, 2 runs (15 atoms): 111 to 143 s each on 16 vCPUs (AMD EPYC 9755, Intel Xeon).", "r²SCAN+rVV10 single point of the bulk crystal in our DFT code, with a search for lower electronic states (1 atoms): 4 s on 16 vCPUs (AMD EPYC).", "rev-vdW-DF2 single point of the bulk crystal in our DFT code, with a search for lower electronic states (1 atoms): 5 s on 16 vCPUs (AMD EPYC).", "RPBE single point of the bulk crystal in our DFT code, with a search for lower electronic states (1 atoms): 5 s on 16 vCPUs (AMD EPYC)."]}